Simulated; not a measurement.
{"formula": "MnCrTeO6", "space_group": "C2/c", "property": "orbital make-up of the electronic states", "method": {"name": "r²SCAN+U (U = 1.7 eV on Mn and 1 eV on Cr), with Löwdin's projections of the states", "program": "our DFT code", "known_error": "In our tests on eleven compounds of Cr to Ni, VASP's U, which acts on other orbitals than our DFT code's, gave the d states 1 to 9 points more of the valence edge, in one made the lowest empty state another band's, and moved the d states' centre up by up to 0.4 eV and the anion's p down by up to 0.6 in the five where those were compared, while another choice of orbitals often changes a share by 10 to 60% of itself."}, "notes": ["Our DFT code projects the states on free atoms' orbitals, made orthogonal by Löwdin's method, and our own script averages over energy, so counts and shares are approximate.", "A shell's centre is the mean energy of the middle 80% of its filled states, over all its element's atoms, and its marks are the means around their 10% and 90% points. Its count includes its share of the bonds, so a formally empty shell has one too.", "What a shell has below the lowest energy that is counted, as in the 2s bands of N, O and F, is left out, so its count can be short.", "Energies are from the valence-band top, and states are counted down to −12 eV, or −17 for Te 5s. A shell may have gaps between its marks, so its centre is a mean and needn't be a level. Weight in a distant band can pull a mark far out, and the centre too.", "The U lowers the filled states of the shell that it acts on and raises the empty ones, so these figures depend on its size.", "The shares of the highest filled and the lowest empty state are means over any states that are degenerate with them. Those within 0.3 eV can differ, since a flatter band nearby can outweigh that state.", "The rest of the states lies in shells that aren't named, such as most elements' outer s, or in no orbital, as between the atoms. Most metals' empty p shells aren't projected on, so their neighbours' counts and shares take in part of that weight.", "These states are calculated without spin–orbit coupling, which would split Te 5p.", "The remaining notes are on the crystal's structure and ground state.", "In our tests on oxides, the gap in r²SCAN with a U missed measured ones by 0.5 eV on average, and was about as often too wide as too narrow.", "r²SCAN+U can choose the wrong magnetic order, or give one to a crystal that really has none.", "With a U, an order of the d orbitals can distort a crystal far more than it really does."], "caution": "The crystal's structure or ground state is in some doubt; see the notes after the results.", "values": {"filled_shells": {"Mn 3d": {"electrons_per_atom": 4.9, "centre_eV": -3.96, "lower_mark_eV": -5.9, "upper_mark_eV": -1.5}, "Cr 3d": {"electrons_per_atom": 4.0, "centre_eV": -2.43, "lower_mark_eV": -5.8, "upper_mark_eV": -0.3}, "Te 5s": {"electrons_per_atom": 0.7, "centre_eV": -10.39, "lower_mark_eV": -10.6, "upper_mark_eV": -6.7}, "Te 5p": {"electrons_per_atom": 1.2, "centre_eV": -6.48, "lower_mark_eV": -7.3, "upper_mark_eV": -3.9}, "O 2p": {"electrons_per_atom": 5.0, "centre_eV": -3.66, "lower_mark_eV": -6.7, "upper_mark_eV": -1.3}}, "shares_within_0.3_eV_of_the_valence_band_top_percent": {"O 2p": 48, "Cr 3d": 42, "Mn 3d": 7, "Te 5p": 1, "the rest": 3}, "shares_within_0.3_eV_of_the_conduction_band_bottom_percent": {"Mn 3d": 41, "O 2p": 36, "Cr 3d": 14, "Te 5p": 2, "Te 5s": 1, "the rest": 7}, "shares_of_the_highest_filled_state_percent": {"O 2p": 53, "Cr 3d": 41, "Mn 3d": 4, "the rest": 2}, "shares_of_the_lowest_empty_state_percent": {"Mn 3d": 38, "O 2p": 29, "Cr 3d": 23, "Te 5p": 2, "the rest": 7}, "other_spins_edge_below_the_valence_band_top_eV": 0.97, "other_spins_edge_above_the_conduction_band_bottom_eV": 2.09, "top_and_bottom_have_opposite_spins": false}, "structure": {"cell": {"a": 4.97, "b": 8.792, "c": 8.843, "beta": 92.13}, "sites": [["Mn", "4a", 0, 0, 0], ["Cr", "4e", 0, 0.3464, 0.25], ["Te", "4e", 0, 0.679, 0.25], ["O", "8f", 0.1616, 0.4867, 0.8696], ["O", "8f", 0.1741, 0.1627, 0.8718], ["O", "8f", 0.1867, 0.1862, 0.3654]], "relaxed_in": "r²SCAN+U (U = 1.7 eV on Mn and 1 eV on Cr)", "starting_structure": "a calculated one from the Alexandria database"}, "ground_state": {"method": "r²SCAN+U", "program": "our DFT code", "energy_above_hull_meV_per_atom": 78, "magnetic_order": "ferromagnetic", "kind_of_order_is_decided_in_this_method": false}, "notes_on_the_results": {"notes": ["The remaining notes are on the crystal's structure and ground state.", "The crystal's relaxation began in space group P-31c with 18 atoms in the primitive cell, and didn't keep that symmetry.", "The magnetic order is undecided, since the lowest states are too close to rank with confidence.", "The gap depends on the order: in r²SCAN+U and on the same k-points, another state, with opposed spins and no net moment, has a gap that is 0.14 eV wider.", "The electrons with a U may settle in several states, and this is the lowest that a search found in this cell."]}, "run_times": {"this_property": ["Our DFT code, r²SCAN+U single point with density of states (36 atoms, 96 k-points, 539-point k-mesh for the density of states, spin-polarised): 11 min on 16 vCPUs (AMD EPYC)."]}}